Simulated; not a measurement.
{"formula": "MnPdCuGa", "space_group": "F-43m", "property": "orbital make-up of the electronic states", "method": {"name": "r²SCAN, with Löwdin's projections of the states", "program": "our DFT code", "known_error": "In our tests on 61 crystals, our DFT code and VASP agreed within 0.05 eV on a centre and 1 point on a share nine times in ten, but another choice of orbitals often changes a share by 10 to 60% of itself, and typically moves a centre by 0.1 eV, or by 0.3 for an early metal's d and 0.7 for a metal's p."}, "notes": ["Our DFT code projects the states on free atoms' orbitals, made orthogonal by Löwdin's method, and our own script averages over energy, so counts and shares are approximate.", "A shell's centre is the mean energy of the middle 80% of its filled states, over all its element's atoms, and its marks are the means around their 10% and 90% points. Its count includes its share of the bonds, so a formally empty shell has one too.", "Energies are from the Fermi level, and states are counted down to −12 eV, or −17 for Ga 4s and Ga 4p. A shell may have gaps between its marks, so its centre is a mean and needn't be a level. Weight in a distant band can pull a mark far out, and the centre too.", "Densities of states are of both spins, and are converged to about 5%, except beside narrow peaks and in dips. Those at the Fermi level are averaged over about 0.1 eV, so beside a steep edge they take in its tail.", "The rest of the states lies in shells that aren't named, such as most elements' outer s, or in no orbital, as between the atoms. Most metals' empty p shells aren't projected on, so their neighbours' counts and shares take in part of that weight.", "The remaining notes are on the crystal's structure and ground state.", "r²SCAN can give a metal moments that are too large, or that the real one lacks, and can choose the wrong order."], "values": {"filled_shells": {"Mn 3d": {"electrons_per_atom": 5.5, "centre_eV": -3.25, "lower_mark_eV": -5.0, "upper_mark_eV": -1.5}, "Pd 4d": {"electrons_per_atom": 9.3, "centre_eV": -3.78, "lower_mark_eV": -5.4, "upper_mark_eV": -1.9}, "Cu 3d": {"electrons_per_atom": 9.7, "centre_eV": -3.38, "lower_mark_eV": -4.6, "upper_mark_eV": -2.4}, "Ga 4s": {"electrons_per_atom": 1.3, "centre_eV": -7.28, "lower_mark_eV": -9.2, "upper_mark_eV": -1.9}, "Ga 4p": {"electrons_per_atom": 2.8, "centre_eV": -3.6, "lower_mark_eV": -6.5, "upper_mark_eV": -0.6}}, "states_at_the_fermi_level_per_eV_per_atom": 0.36, "mean_states_per_eV_per_atom_in_ranges_from_the_fermi_level": {"−1.5 to 0 eV": 0.44, "−0.3 to 0 eV": 0.37, "0 to 0.3 eV": 0.37, "0 to 1.5 eV": 0.34}, "shares_at_the_fermi_level_percent": {"Ga 4p": 32, "Mn 3d": 26, "Pd 4d": 14, "Cu 3d": 8, "Ga 4s": 5, "the rest": 16}, "states_at_the_fermi_level_per_eV_per_atom_of_its_element": {"Mn 3d": 0.38, "Pd 4d": 0.2, "Cu 3d": 0.11, "Ga 4s": 0.068, "Ga 4p": 0.46}}, "structure": {"cell": {"a": 6.06}, "sites": [["Mn", "4a", 0, 0, 0], ["Pd", "4c", 0.25, 0.25, 0.25], ["Cu", "4d", 0.75, 0.75, 0.75], ["Ga", "4b", 0.5, 0.5, 0.5]], "relaxed_in": "r²SCAN", "starting_structure": "a calculated one from the Open Quantum Materials Database"}, "ground_state": {"method": "r²SCAN", "program": "our DFT code", "energy_above_hull_meV_per_atom": 50, "magnetic_order": "ferromagnetic"}, "notes_on_the_results": {"notes": ["Within 1.5 eV of the Fermi level the density of states, per eV and atom and averaged over about 0.1 eV, is highest (0.54) at −1.35 eV. Within 1.5 eV of the Fermi level it is lowest (0.25) at +0.90 eV."]}, "run_times": {"this_property": ["Our DFT code, r²SCAN single point with density of states (4 atoms, 10×10×10 k-mesh, 19×19×19 k-mesh for the density of states, spin-polarised): 63 s on 4 vCPUs (Intel Xeon)."]}}